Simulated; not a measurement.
{"formula": "YScPt6", "space_group": "P4/mmm", "property": "electric field gradients and quadrupole couplings", "method": {"name": "r²SCAN", "program": "dft", "known_error": "These runs use's own PAW data, which differ from the ground state's."}, "notes": ["The gradients are for atoms at rest. Vzz is the tensor's principal value of largest size. A coupling is the size of eQVzz/h, for the isotope's tabulated quadrupole moment Q (Stone, IAEA, INDC(NDS)-0833, 2021). A site's number counts its element's sites in the structure's order.", "Spin–orbit coupling is left out, which can move the gradients at and beside Pt. In our tests it moved some heavy elements' by next to nothing, and Bi's in Bi₂Se₃ by over half."], "caution": "Some of these results are doubtful; see the notes after them.", "values": {"sites": {"Y": {"Vzz_1e21_V_per_m2": 0.39, "asymmetry": 0.0}, "Sc": {"Vzz_1e21_V_per_m2": -0.29, "asymmetry": 0.0, "isotope": "45Sc", "quadrupole_coupling_size_MHz": 1.57, "highest_NQR_line_MHz": 0.336}, "Pt1": {"Vzz_1e21_V_per_m2": -12.8, "asymmetry": 0.0, "Vzz_axis": "along c"}, "Pt2": {"Vzz_1e21_V_per_m2": -4.3, "asymmetry": 0.0, "Vzz_axis": "along c"}, "Pt3": {"Vzz_1e21_V_per_m2": -8.38, "asymmetry": 0.0, "Vzz_axis": "at right angles to c"}}}, "structure": {"cell": {"a": 4.041, "c": 8.07}, "sites": [["Y", "1a", 0, 0, 0], ["Sc", "1b", 0, 0, 0.5], ["Pt", "1c", 0.5, 0.5, 0], ["Pt", "1d", 0.5, 0.5, 0.5], ["Pt", "4i", 0, 0.5, 0.2595]], "relaxed_in": "r²SCAN", "starting_structure": "a calculated one from the Alexandria database"}, "ground_state": {"method": "r²SCAN", "program": "dft", "energy_above_hull_meV_per_atom": 6, "magnetic_order": "none"}, "notes_on_the_results": {"notes": ["By Löwdin's projections in the DFT code, Pt1's d orbitals hold 9.02 electrons, and dxy + dx²−y² − (dxz + dyz)/2 − dz² is +0.06, with z along the axis of Vzz; Pt2's d orbitals hold 8.98 electrons, and dxy + dx²−y² − (dxz + dyz)/2 − dz² is +0.08, with z along the axis of Vzz; Pt3's d orbitals hold 9.00 electrons, and dxy + dx²−y² − (dxz + dyz)/2 − dz² is +0.07, with z along the axis of Vzz. These counts move charge from anions to cations, so they compare only between sites with like neighbours, and to about 0.03 electron. A positive imbalance makes Vzz more positive, but uneven p orbitals, which aren't counted, often outweigh it.", "The gradient at Pt1, Pt2 and Pt3 is what is left of large parts that cancel.", "At Y and Sc, a coarser mesh of k-points may change the gradient by up to a quarter, or by 0.04 × 10²¹ V/m² where it is small.", "We haven't compared a gradient at Pt1, Pt2 and Pt3 with measurement, so the known error doesn't cover it."]}, "run_times": {"this_property": ["r²SCAN single point with electric field gradients (8 atoms, 2,800 k-points): 53 s on 4 vCPUs (Intel Xeon).", "r²SCAN single point with electric field gradients on a coarser k-mesh as a check (8 atoms, 1,440 k-points): 53 s on 4 vCPUs (Intel Xeon).", "r²SCAN single point (8 atoms, 648 k-points): 21 s on 4 vCPUs (AMD EPYC).", "Together these used 8.5 vCPU-minutes."]}}